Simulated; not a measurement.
{"formula": "Ba2PtZn6Al", "space_group": "R-3m", "property": "Bader charges", "method": {"name": "r²SCAN, with Bader's analysis of the density", "program": "our DFT code", "known_error": "In our tests on over 100 crystals, our DFT code's and VASP's mean charges of an element differed by 0.01 e in the median, and by about 0.3 e at most, in perchlorates, where our DFT code's match a calculation with all the electrons."}, "notes": ["A Bader charge is not an oxidation state: in a salt it's usually smaller, and in an alloy it also counts how the atoms share the space.", "Our own script averages the atoms' charges, and gives any maximum of the density on a bond between two like atoms of a non-metal or metalloid to those atoms.", "Electrons between the atoms, as in an electride, count as an atom's unless the density has a maximum there.", "The values leave out spin–orbit coupling."], "values": {"mean_charges_e": {"Ba": 1.22, "Pt": -1.36, "Zn": -0.25, "Al": 0.44}, "mean_basin_volumes_Å3": {"Ba": 29.0, "Pt": 27.0, "Zn": 20.2, "Al": 19.4}}, "structure": {"cell": {"a": 6.629, "c": 17.758}, "sites": [["Ba", "6c", 0, 0, 0.206], ["Pt", "3a", 0, 0, 0], ["Zn", "18h", 0.1319, 0.8681, 0.619], ["Al", "3b", 0, 0, 0.5]], "relaxed_in": "r²SCAN", "starting_structure": "a calculated one from the Alexandria database"}, "ground_state": {"method": "r²SCAN", "program": "our DFT code", "energy_above_hull_meV_per_atom": 89, "magnetic_order": "none"}, "notes_on_the_results": {"notes": ["The remaining notes are on the crystal's structure and ground state.", "The crystal's relaxation began in space group C2/m with 10 atoms in the primitive cell, and ended within 0.03 Å of the higher symmetry of space group R-3m."]}, "run_times": {"this_property": ["Our DFT code, r²SCAN single point with Bader charges (10 atoms, 384 k-points): 14 s on 16 vCPUs (AMD EPYC)."]}}